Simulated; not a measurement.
{"formula": "Na2BiNi2O6", "space_group": "C2/m", "property": "relaxed structure and formation energy", "method": {"name": "r²SCAN+U (U = 2.4 eV on Ni)", "program": "dft", "known_error": "On oxides and halides with a U in our tests, it missed measured formation enthalpies by 0.03 eV per atom and volumes by 1% on average. Its competing phases and elements may have used any of our builds. Put on one zero, their energies agreed within 0.13 meV per atom in nine of ten, but about one magnetic run in fifty ended in another state."}, "notes": ["A learned potential took the relaxation's first steps, and DFT finished it. No distortion of lower symmetry was looked for, except any that an order of spins or orbitals brings, so the crystal may be unstable against one.", "The energies of the metals with a U, and of O₂, F₂ and Cl₂, each have a shift that is fitted to measured formation enthalpies.", "The states at the Fermi level are averaged over about 0.1 eV.", "A label such as O1 counts that element's sites, in the structure's order.", "The formation energy is relative to bcc Na, rhombohedral Bi, Ni's fitted energy and O₂'s fitted energy.", "Our list of phases has no other structure of this formula, so none was compared.", "r²SCAN+U can choose the wrong magnetic order, or give one to a crystal that really has none."], "caution": "Some of these results are doubtful; see the notes after them.", "values": {"formation_energy_eV_per_atom": -1.322, "energy_above_hull_meV_per_atom": 39, "band_gap_eV": 0.0, "states_at_fermi_level_per_eV_per_atom": 0.22, "unenhanced_sommerfeld_coefficient_mJ_per_K2_per_mol_of_atoms": 0.52, "density_g_per_cm3": 5.79, "volume_Å3_per_atom": 12.21, "magnetic_order": "antiferromagnetic", "kind_of_order_is_decided_in_this_method": false, "net_moment_μB_per_formula_unit": 0.0, "formation_energy_with_spin_orbit_eV_per_atom": -1.281, "band_gap_with_spin_orbit_eV": 0.0, "states_at_fermi_level_with_spin_orbit_per_eV_per_atom": 0.22, "dimensions_of_bonding": 3, "is_polar": false, "nearest_neighbours_Å": {"Ni–O": 1.98, "Bi–O": 2.11, "Na–O": 2.3}, "neighbours": {"Na": "6 O (2 at 2.30, 2 at 2.47 and 2 at 2.48 Å) [NaO₆ octahedron, angles 76 to 108°]", "Bi": "6 O (4 at 2.11 and 2 at 2.12 Å) [BiO₆ octahedron, angles 81 to 99°]", "Ni": "6 O (2 at 1.98, 2 at 2.02 and 2 at 2.16 Å) [NiO₆ octahedron, angles 83 to 97°]", "O1": "2 Ni at 2.02 Å, 1 Bi at 2.12 Å and 2 Na at 2.48 Å", "O2": "2 Ni at 1.98 and 2.16 Å, 1 Bi at 2.11 Å and 2 Na at 2.30 and 2.47 Å"}, "shortest_distances_of_other_pairs_Å": {"Na–Na": 3.01, "Bi–Ni": 3.03, "Ni–Ni": 3.03, "Na–Ni": 3.22, "Na–Bi": 3.33}, "lowest_mixture_of_other_formulas": [{"formula": "Na3BiNi2O6", "space_group": "C2/m", "share_of_atoms": 0.545, "formation_energy_eV_per_atom": -1.51, "structure_is_from": "Alexandria"}, {"formula": "NaBiO3", "space_group": "R-3", "share_of_atoms": 0.227, "formation_energy_eV_per_atom": -1.365, "structure_is_from": "the Materials Project"}, {"formula": "Ni7O8", "space_group": "Fm-3m", "share_of_atoms": 0.195, "formation_energy_eV_per_atom": -1.166, "structure_is_from": "our own calculations"}, {"formula": "O2", "share_of_atoms": 0.033}], "energy_above_that_mixture_meV_per_atom": 39}, "structure": {"cell": {"a": 5.376, "b": 9.102, "c": 5.851, "beta": 110.2}, "sites": [["Na", "4g", 0, 0.1757, 0], ["Bi", "2c", 0, 0, 0.5], ["Ni", "4h", 0, 0.3333, 0.5], ["O", "4i", 0.2728, 0, 0.31], ["O", "8j", 0.2278, 0.1765, 0.6985]], "relaxed_in": "r²SCAN+U (U = 2.4 eV on Ni)", "before_relaxation": {"source": "a calculated one from the Alexandria database", "space_group": "C2/m", "cell": {"a": 5.447, "b": 9.225, "c": 5.936, "beta": 109.99}, "sites": [["Na", "4g", 0, 0.1754, 0], ["Bi", "2c", 0, 0, 0.5], ["Ni", "4h", 0, 0.3338, 0.5], ["O", "4i", 0.2715, 0, 0.3078], ["O", "8j", 0.2285, 0.1766, 0.6991]]}}, "notes_on_the_results": {"notes": ["The values with spin–orbit coupling rest on a further run, with no atom moved and the spins started along c. All the others leave it out. In our tests on four compounds of Pb, formation energies lay 0.12 eV per atom below measured enthalpies on average without the coupling, and 0.03 below with it. The coupling's change in the states at the Fermi level is only rough, above all near a band's edge, since its tetrahedra aren't corrected for the bands' curvature.", "The hull is built from a list of measured and predicted phases of these elements, in the same method. Most of those were relaxed by a learned potential and then loosely by DFT, which in a few left the potential's cell as it was. Where a further search of such a phase's structure and magnetic order ended lower and lowers the hull, that result counts.", "Through its 6 O, Na shares edges with 3 Na, 2 Bi and 4 Ni, and corners with 2 Bi and 4 Ni. Through its 6 O, Bi shares edges with 4 Na and 6 Ni, and corners with 4 Na. Through its 6 O, Ni shares edges with 4 Na, 3 Bi and 3 Ni, and corners with 4 Na.", "The magnetic order is undecided, since the lowest states are too close to rank with confidence.", "Occupations of the d shells' natural orbitals, out of 1 for each spin, with U = 2.4 eV on Ni: Ni, majority 1.00 × 2, 0.99 × 2, 0.86 and minority 0.99 × 3, 0.22, 0.17.", "The electrons with a U may settle in several states, and this is the lowest that a search found in this cell.", "Its Fermi level lies about 0.4 eV below a gap of about 1.1 eV, with 2 holes between them for every 22 atoms.", "The crystal comes out as a metal with its U, which suits insulators: a U favours moments, and an order of charges or orbitals that would open a gap can be missed."]}, "run_times": {"relaxation_and_ground_state": ["The learned potential PET-OMat, first guess at the structure, which DFT may not use (11 atoms): 11 s on 4 vCPUs (AMD EPYC).", "r²SCAN+U single point, 7 runs: from 7 s (11 atoms, 192 k-points, light settings) to 15 s (11 atoms, 192 k-points, spin-polarised, light settings) on 4 vCPUs (AMD EPYC), summing to 71 s.", "r²SCAN+U single point, 20 runs (spin-polarised): from 5 s (11 atoms, 240 k-points, light settings) to 35 s (22 atoms, 384 k-points) on 16 vCPUs (AMD EPYC), summing to 3.9 min.", "r²SCAN+U search for the lowest filling of the orbitals, 2 runs (spin-polarised, light settings): 8 s (22 atoms, 12 k-points) and 20 s (11 atoms, 3×3×3 k-mesh) on 4 vCPUs (AMD EPYC).", "r²SCAN+U relaxation, 2 runs (spin-polarised, 6 steps): 14 s (11 atoms, 294 k-points) and 18 s (22 atoms, 84 k-points) on 16 vCPUs (AMD EPYC).", "r²SCAN+U single point with band energies (22 atoms, 384 k-points, bands at 259 k-points, spin-polarised): 42 s on 16 vCPUs (AMD EPYC).", "r²SCAN+U single point with density of states (22 atoms, 90 k-points, 720-point k-mesh for the density of states, spin-polarised): 17 s on 16 vCPUs (AMD EPYC).", "r²SCAN+U+SOC single point with density of states (22 atoms, 90 k-points, 720-point k-mesh for the density of states): 92 s on 16 vCPUs (AMD EPYC).", "Together these used 2.0 vCPU-hours."]}}